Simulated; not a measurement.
{"formula": "ZnSiO3", "space_group": "C2/c", "property": "Seebeck coefficient against doping and temperature", "of": {"carriers": "electrons"}, "method": {"name": "Boltzmann equation at a constant relaxation time, on HSE06's bands with spin–orbit coupling, as our own script fitted them to its levels and r²SCAN's", "program": "The DFT code and BoltzTraP2 26.3.1", "known_error": "In our only tests with gaps over 1 eV in r²SCAN, on three oxides and TiCoSb, whose gaps reach 2.2 eV, it fell short of all 14 measured coefficients, typically by a third."}, "notes": ["BoltzTraP2 interpolated the bands from 153 k-points that symmetry leaves distinct, and misses further points near the edges by about 4 meV.", "Each mass is that of one parabolic band with as many electrons and the same conductivity or Seebeck coefficient.", "The values without an axis are for grains of all orientations side by side. In so low a symmetry the axes are the conductivity's principal ones, which are found anew at each doping and temperature.", "While one sign of carrier conducts, the coefficient depends on how the relaxation time changes with energy, and not on its length. The second set of values has scattering in proportion to the density of states, which in doped crystals missed measurements by more, nearly always falling short, and sometimes had the wrong sign.", "The highest power factor is sought among the dopings of 10¹⁷ to 10²¹ per cm³ that give the coefficient the carriers' own sign, and leave the Fermi level within 0.5 eV of the gap.", "Doping only moves the Fermi level in the static crystal's bands, which is crude at 10²¹ per cm³. Phonon drag and polarons are left out, and whether the crystal can be so doped or so heated isn't calculated.", "The remaining notes are on the crystal's structure and ground state.", "The measured crystal that matches it was made under high pressure, and may be only metastable at normal pressure.", "The gap in r²SCAN is typically 20 to 30% too narrow, by our tests."], "caution": "Some of these results are doubtful; see the notes after them.", "values": {"net_doping_per_cm3": [1e+18, 1e+19, 1e+20, 1e+21], "seebeck_coefficient_microvolt_per_K": {"300 K": [-383, -194, -59, null], "600 K": [-473, -278, -109, null], "900 K": [-526, -330, -149, null]}, "seebeck_coefficient_with_scattering_by_density_of_states_microvolt_per_K": {"300 K": [-334, -153, -37, null], "600 K": [-424, -232, -75, null], "900 K": [-477, -281, -108, null]}, "seebeck_coefficient_by_axis_microvolt_per_K": {"best conducting": {"300 K": [-383, -194, -59, null], "600 K": [-473, -278, -109, null], "900 K": [-526, -330, -149, null]}, "second": {"300 K": [-383, -194, -59, null], "600 K": [-473, -278, -110, null], "900 K": [-526, -330, -149, null]}, "third": {"300 K": [-383, -194, -59, null], "600 K": [-473, -278, -109, null], "900 K": [-526, -329, -149, null]}}, "conductivity_over_relaxation_time_1e18_per_ohm_m_s": {"300 K": [0.066, 0.66, 6.3, null], "600 K": [0.064, 0.64, 6.2, null], "900 K": [0.063, 0.63, 6.1, null]}, "conductivity_over_relaxation_time_by_axis_1e18_per_ohm_m_s": {"best conducting": {"300 K": [0.075, 0.75, 7.1, null], "600 K": [0.073, 0.73, 7.0, null], "900 K": [0.071, 0.71, 6.9, null]}, "second": {"300 K": [0.064, 0.64, 6.1, null], "600 K": [0.062, 0.62, 6.0, null], "900 K": [0.061, 0.61, 5.9, null]}, "third": {"300 K": [0.059, 0.59, 5.6, null], "600 K": [0.058, 0.58, 5.6, null], "900 K": [0.056, 0.56, 5.5, null]}}, "fermi_level_above_the_conduction_band_bottom_eV": {"300 K": [-0.05, 0.02, 0.18, null], "600 K": [-0.15, -0.03, 0.17, null], "900 K": [-0.28, -0.1, 0.14, null]}, "conductivity_mass_in_electron_masses": {"300 K": [0.43, 0.43, 0.45, null], "600 K": [0.44, 0.44, 0.45, null], "900 K": [0.45, 0.45, 0.46, null]}, "seebeck_mass_in_electron_masses": {"300 K": [0.42, 0.42, 0.43, null], "600 K": [0.43, 0.43, 0.43, null], "900 K": [0.43, 0.43, 0.43, null]}, "highest_power_factor_over_relaxation_time_1e10_W_per_m_K2_s": {"300 K": 2.7, "600 K": 7.5, "900 K": 14}, "doping_at_that_power_factor_per_cm3": {"300 K": 3e+19, "600 K": 7e+19, "900 K": 1e+20}, "seebeck_coefficient_at_that_power_factor_microvolt_per_K": {"300 K": -129, "600 K": -130, "900 K": -134}, "gap_of_these_bands_eV": 5.54}, "structure": {"cell": {"a": 9.8, "b": 9.205, "c": 5.294, "beta": 111.73}, "sites": [["Zn", "4e", 0, 0.109, 0.25], ["Zn", "4e", 0, 0.7661, 0.25], ["Si", "8f", 0.1976, 0.4154, 0.2334], ["O", "8f", 0.1207, 0.2606, 0.1253], ["O", "8f", 0.1231, 0.0865, 0.644], ["O", "8f", 0.1448, 0.4735, 0.4737]], "relaxed_in": "r²SCAN", "starting_structure": "a measured one from the Crystallography Open Database"}, "ground_state": {"method": "r²SCAN", "program": "dft", "energy_above_hull_meV_per_atom": 28, "magnetic_order": "none"}, "notes_on_the_results": {"notes": ["The bands are r²SCAN's, corrected by a fit to HSE06's own levels at 50 k-points. Near the edges the fit misses a point that is left out of it by about 8 meV, on average.", "The bands have a gap of 5.54 eV, against a gap of 4.21 eV in r²SCAN with spin–orbit coupling.", "Within 0.3 eV of their bottom, the conduction bands have minima at Γ (one valley).", "A null Seebeck coefficient at one doping is where the Fermi level would lie over 0.5 eV beyond the gap, which wasn't calculated."]}, "run_times": {"this_property": ["r²SCAN+SOC single point with band energies, 5 runs (20 atoms, 45 k-points): from 41 s (bands at 8 k-points) to 1.7 min (bands at 100 k-points) on 16 vCPUs (AMD EPYC), summing to 5.9 min.", "Gaussian-process model of a hybrid's correction to the bands, 4 runs: 2 s each on 4 vCPUs (AMD EPYC), summing to 8 s.", "HSE06+SOC single point with band energies, 3 runs (20 atoms, 18 k-points, light settings): from 8.8 min (bands at 12 k-points) to 16 min (bands at 18 k-points) on 16 vCPUs (AMD EPYC), summing to 36 min.", "BoltzTraP2, band interpolation and Boltzmann transport (20 atoms, 12 bands, 153 irreducible k-points): 5 s on 4 vCPUs (AMD EPYC).", "BoltzTraP2, band interpolation and search for valleys (20 atoms, 12 bands, 153 irreducible k-points): 2 s on 4 vCPUs (AMD EPYC).", "Together these used 11 vCPU-hours."]}}